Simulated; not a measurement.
{"material": "amorphous SiO₂/largely crystalline HfO₂ with an oxide layer of 50% Dy and 50% Ra, at 3.6×10¹⁴ cations/cm²", "family": "thinner and thicker dipole layers between amorphous silica and largely crystalline hafnia", "design": {"dopant": "Ra", "codopant": "Dy", "share": 50, "cations": 4}, "added_cations_1e14_per_cm2": {"Dy": 1.81, "Ra": 1.81}, "method": "Learned potentials made this structure. NEP89 quenched the two films, and PET-MAD relaxed them, and then, with every mass set to 25 u, melted the middle of the stack at 5000 K, held it at 3200 K for 4.5 ps, cooled it to 1400 K in 9 ps and then to 100 K, and relaxed it. r²SCAN in our DFT code at 500 eV (PAW, Γ point, dipole correction) then relaxed it for up to 12 steps, towards 0.12 eV/Å. Atoms tagged 0 stayed where the potentials put them, and those tagged 2 moved as one body. The undoped stacks' and crystalline oxides' values were calculated beforehand in our DFT code, with the same PAW files. A threshold shift is the vacuum step of a blank, which is the same stack with a layer of HfO₂, less this stack's. The learned potential is poor for open 4f shells, so it melted Y in place of Dy, and only the DFT relaxation tells the two apart. There Dy is trivalent, with its 4f electrons held in the core, so their levels are left out of the gap. The blank's layer has as many cations as this one. What HSE06 adds to the blank is taken from a blank with eight. No cell was tested for whether bonds still join the silica to the hafnia.", "check_against_measurements": "At this dose the method failed its check. With La, Al and Y, mean shifts from the blank were 0.165 V off, where predicting no shift gives 0.166, though the three came out in the measured order. From the stack with no layer, which wasn't the check's zero, they were 0.05 V off. The measured values were interpolated or scaled from other doses, and the other elements and quantities are unchecked at this one. Measured with Dy alone, in other stacks: about −0.25 V from a 1 nm cap, of which an unknown share reached the interface (Van Elshocht et al., Journal of Vacuum Science and Technology B 27, 209, 2009). No measured shift was compared for Ra.", "limits": "There is no silicon channel, gate metal or fixed charge, and the layer was put at the interface by hand. The potentials have no explicit long-range electrostatics. PET-MAD's energies favour large dipoles more than r²SCAN's do, so it probably exaggerates differences between layers. The slab's free faces can set its gap. The melt's height is fixed by an assumed volume for each oxide, which the added thickness mostly repeats.", "note": "This is one small glass. Its step scatters from glass to glass by 0.6 to 1.2 V, depending on the layer, so only the mean of many is a prediction. A state's shares are as our DFT code divides it among the atoms, and another division would give other shares.", "caution": "Some of these results are doubtful; see the notes after them.", "zero_of_the_shifts": "The blank only adds HfO₂ to HfO₂, which should shift nothing, yet its vacuum step lies 0.21 ± 0.05 V from that of the stack with no layer, for an unknown cause. So the zero of these shifts is unsure by about that much, and those from the blank were mostly more negative than the measured ones.", "threshold_shift_of_all_cells_V": {"mean": -0.518, "standard_error": 0.079, "cells": 128, "mean_from_the_stack_with_no_layer": -0.305}, "r2SCAN": {"vacuum_step_hafnia_less_silica_eV": -0.78, "slab_gap_eV": 4.335, "highest_filled_state_shares": {"Si": 0.0, "O": 0.95, "Hf": 0.05, "Dy": 0.0, "Ra": 0.0}, "lowest_empty_state_shares": {"Si": 0.01, "O": 0.45, "Hf": 0.5, "Dy": 0.01, "Ra": 0.02}, "threshold_shift_V": -0.66, "largest_force_left_eV_per_angstrom": 0.066, "dopants": {"Dy": {"effective_coordination_number": 4.9, "oxygen_bond_angstrom": 2.256, "share_of_its_oxygens_on_Si": 0.8, "share_of_its_oxygens_on_Hf": 0.8}, "Ra": {"effective_coordination_number": 7.12, "oxygen_bond_angstrom": 2.941, "share_of_its_oxygens_on_Si": 0.31, "share_of_its_oxygens_on_Hf": 0.94}}, "Si_O_Si_bridges": 41, "oxygens_on_one_Si": 14, "O_O_bonds": 0}, "structure_from_the_learned_potentials": {"cell_angstrom": [10.5, 10.5, 28.0], "elements": "Si Si Si O O Si O Si O O O O O Si O Si O Si O O O Si O O Si O O O O O Si Si Si O Si Si O Si O O O O Si O Si O O O O O Si Si O O O Si Si O O O Si O O Si O O O O O O O O O O Hf O Hf Hf Hf O O Hf O O O O O O Hf Hf O Hf Hf O O Hf Hf O O Hf Hf Hf O O O Hf O Hf O Hf Hf O O O O O Hf O O Hf O O O O O O O O O O Hf O O O O O Hf O O Hf O O O Hf Dy O Ra Dy O O O Ra O", "tags": "011111111000010101011101111100100011001111100111110000000001000010010111211122221121122112212122121221212111221211121122111121211211222121222221111111111", "positions_angstrom": [[6.223, 4.49, 6.463], [6.044, 4.364, 9.526], [8.429, 2.75, 10.365], [2.743, 2.986, 11.963], [9.675, 3.845, 17.063], [2.312, 5.949, 9.682], [1.246, 4.936, 8.967], [9.36, 8.718, 12.434], [10.179, 8.863, 11.023], [4.187, 0.811, 5.812], [7.568, 8.087, 5.914], [6.368, 3.982, 7.991], [7.666, 4.291, 5.715], [4.992, 4.405, 13.985], [9.73, 7.758, 7.395], [3.847, 3.913, 11.331], [4.166, 2.169, 8.006], [7.866, 0.601, 12.174], [9.373, 4.705, 7.649], [8.458, 2.068, 11.828], [4.26, 9.577, 12.754], [3.975, 9.637, 11.134], [4.89, 8.663, 6.267], [2.373, 6.649, 14.359], [0.108, 4.814, 16.184], [5.89, 5.929, 9.893], [1.039, 2.655, 14.209], [7.266, 10.458, 10.8], [3.679, 10.112, 8.106], [10.27, 10.38, 7.123], [7.522, 0.192, 9.192], [9.988, 9.17, 8.136], [6.169, 7.696, 6.723], [6.127, 0.39, 8.288], [5.152, 7.258, 9.35], [3.758, 6.759, 15.257], [9.416, 6.224, 5.365], [9.2, 7.764, 5.86], [9.837, 3.509, 10.102], [2.933, 5.274, 11.043], [7.826, 8.252, 12.577], [10.282, 7.811, 13.368], [1.134, 8.652, 10.324], [8.571, 9.499, 8.814], [10.389, 3.931, 8.662], [4.834, 8.395, 10.467], [8.264, 1.656, 9.178], [7.28, 3.848, 10.405], [1.397, 7.074, 10.385], [9.206, 10.359, 12.848], [9.216, 4.729, 6.019], [3.746, 9.859, 6.486], [6.428, 7.874, 8.346], [5.076, 3.48, 5.857], [2.205, 9.547, 5.945], [0.645, 10.102, 5.789], [0.906, 2.618, 6.12], [0.977, 9.071, 8.757], [0.717, 1.18, 5.317], [3.622, 6.651, 8.892], [3.995, 2.358, 6.386], [5.842, 6.102, 6.424], [2.51, 2.918, 5.994], [4.596, 0.791, 8.769], [4.409, 0.539, 10.374], [0.59, 2.769, 7.74], [10.373, 3.712, 5.443], [2.378, 9.445, 10.954], [10.183, 8.895, 5.094], [8.026, 7.618, 17.42], [6.651, 0.536, 13.236], [5.006, 4.409, 12.382], [9.815, 4.567, 21.084], [10.462, 6.393, 16.768], [6.766, 1.574, 15.1], [4.393, 8.29, 15.131], [1.066, 0.432, 21.377], [6.315, 8.341, 22.474], [2.811, 3.094, 22.476], [6.315, 9.814, 21.084], [1.386, 10.274, 13.666], [9.978, 2.404, 18.661], [6.314, 1.842, 20.891], [6.92, 9.97, 15.716], [4.324, 5.445, 19.164], [4.563, 1.798, 22.849], [1.064, 1.802, 22.849], [4.663, 0.807, 19.296], [8.369, 9.513, 17.136], [9.814, 3.096, 22.476], [2.816, 9.817, 21.09], [10.486, 0.938, 14.553], [6.311, 3.093, 22.475], [9.615, 0.822, 17.489], [1.064, 7.05, 22.849], [9.818, 8.345, 22.478], [2.682, 2.566, 15.631], [2.815, 1.845, 20.89], [1.66, 4.351, 16.415], [4.564, 0.431, 21.375], [4.562, 5.679, 21.369], [0.563, 7.529, 15.117], [6.318, 7.091, 20.887], [0.962, 0.732, 19.228], [8.06, 1.798, 22.847], [9.734, 6.876, 18.709], [10.5, 5.285, 14.619], [0.879, 10.049, 17.421], [8.065, 7.048, 22.842], [1.064, 5.684, 21.373], [6.537, 1.521, 18.785], [1.06, 4.245, 22.902], [8.66, 1.717, 14.847], [1.315, 1.127, 16.137], [5.065, 5.951, 14.569], [4.563, 4.239, 22.897], [2.814, 1.581, 18.824], [1.083, 5.927, 19.143], [9.82, 1.847, 20.892], [2.815, 8.343, 22.476], [3.533, 2.94, 17.464], [7.478, 10.336, 18.804], [2.835, 10.301, 17.859], [8.263, 5.737, 19.304], [8.063, 4.24, 22.898], [8.055, 2.776, 19.038], [9.817, 9.817, 21.089], [1.925, 8.775, 15.966], [9.981, 9.427, 15.708], [6.314, 4.564, 21.084], [2.604, 4.866, 18.291], [3.553, 6.299, 16.795], [4.566, 7.046, 22.842], [2.813, 7.094, 20.889], [9.825, 7.096, 20.89], [10.153, 8.798, 18.376], [8.063, 5.679, 21.371], [1.415, 3.221, 18.879], [2.811, 4.567, 21.087], [8.064, 0.429, 21.376], [4.566, 9.488, 22.901], [8.063, 9.489, 22.901], [1.067, 9.493, 22.906], [3.058, 9.878, 14.535], [6.23, 8.898, 13.861], [3.466, 3.998, 14.423], [4.466, 8.335, 18.525], [1.622, 4.494, 13.202], [4.699, 3.587, 9.999], [3.935, 1.064, 15.037], [6.106, 3.451, 14.6], [6.665, 4.941, 17.576], [6.308, 2.103, 16.947]]}, "structure_after_r2SCAN": {"cell_angstrom": [10.5, 10.5, 28.0], "elements": "Si Si Si O O Si O Si O O O O O Si O Si O Si O O O Si O O Si O O O O O Si Si Si O Si Si O Si O O O O Si O Si O O O O O Si Si O O O Si Si O O O Si O O Si O O O O O O O O O O Hf O Hf Hf Hf O O Hf O O O O O O Hf Hf O Hf Hf O O Hf Hf O O Hf Hf Hf O O O Hf O Hf O Hf Hf O O O O O Hf O O Hf O O O O O O O O O O Hf O O O O O Hf O O Hf O O O Hf Dy O Ra Dy O O O Ra O", "tags": "011111111000010101011101111100100011001111100111110000000001000010010111211122221121122112212122121221212111221211121122111121211211222121222221111111111", "positions_angstrom": [[6.223, 4.49, 6.463], [6.106, 4.353, 9.541], [8.466, 2.714, 10.375], [2.855, 2.897, 11.953], [9.914, 3.609, 17.032], [2.355, 5.91, 9.658], [1.243, 4.94, 8.942], [9.426, 8.605, 12.425], [10.207, 8.783, 10.997], [4.187, 0.811, 5.812], [7.568, 8.087, 5.914], [6.368, 3.982, 7.991], [7.666, 4.291, 5.715], [5.156, 4.288, 13.961], [9.73, 7.758, 7.395], [3.925, 3.86, 11.312], [4.166, 2.169, 8.006], [7.966, 0.511, 12.174], [9.373, 4.705, 7.649], [8.512, 1.995, 11.816], [4.292, 9.533, 12.744], [3.988, 9.622, 11.141], [4.89, 8.663, 6.267], [2.513, 6.369, 14.341], [0.326, 4.597, 16.166], [5.918, 5.916, 9.898], [1.185, 2.456, 14.409], [7.316, 10.41, 10.798], [3.679, 10.112, 8.106], [10.27, 10.38, 7.123], [7.521, 0.184, 9.198], [9.988, 9.17, 8.136], [6.169, 7.696, 6.723], [6.127, 0.39, 8.288], [5.164, 7.234, 9.349], [3.878, 6.609, 15.256], [9.416, 6.224, 5.365], [9.2, 7.764, 5.86], [9.877, 3.46, 10.094], [2.996, 5.186, 10.974], [7.894, 8.138, 12.568], [10.378, 7.653, 13.295], [1.17, 8.624, 10.313], [8.571, 9.499, 8.814], [10.389, 3.931, 8.662], [4.832, 8.373, 10.455], [8.25, 1.652, 9.169], [7.362, 3.861, 10.406], [1.495, 7.061, 10.368], [9.285, 10.243, 12.845], [9.216, 4.729, 6.019], [3.746, 9.859, 6.486], [6.428, 7.874, 8.346], [5.076, 3.48, 5.857], [2.205, 9.547, 5.945], [0.645, 10.102, 5.789], [0.906, 2.618, 6.12], [0.977, 9.071, 8.757], [0.717, 1.18, 5.317], [3.663, 6.609, 8.852], [3.995, 2.358, 6.386], [5.842, 6.102, 6.424], [2.51, 2.918, 5.994], [4.596, 0.791, 8.769], [4.428, 0.522, 10.371], [0.59, 2.769, 7.74], [10.373, 3.712, 5.443], [2.394, 9.451, 10.936], [10.183, 8.895, 5.094], [8.123, 7.407, 17.351], [6.729, 0.418, 13.207], [5.072, 4.396, 12.361], [10.08, 4.26, 21.002], [10.65, 6.173, 16.735], [6.831, 1.418, 15.064], [4.462, 8.145, 15.054], [1.331, 0.125, 21.295], [6.58, 8.033, 22.392], [3.076, 2.787, 22.394], [6.58, 9.507, 21.003], [1.452, 10.136, 13.703], [10.261, 2.138, 18.566], [6.58, 1.535, 20.809], [7.083, 9.793, 15.671], [4.608, 5.157, 19.096], [4.828, 1.49, 22.767], [1.33, 1.495, 22.767], [4.947, 0.526, 19.212], [8.559, 9.238, 17.026], [10.08, 2.789, 22.394], [3.081, 9.51, 21.009], [10.583, 0.74, 14.778], [6.577, 2.786, 22.394], [10.083, 0.683, 17.088], [1.33, 6.743, 22.768], [10.083, 8.038, 22.396], [2.954, 2.344, 15.625], [3.08, 1.537, 20.809], [1.893, 4.17, 16.366], [4.83, 0.123, 21.294], [4.828, 5.372, 21.288], [0.677, 7.279, 15.023], [6.583, 6.784, 20.805], [1.173, 0.447, 19.13], [8.326, 1.49, 22.766], [9.976, 6.615, 18.677], [10.608, 5.071, 14.611], [1.156, 9.703, 17.388], [8.331, 6.74, 22.761], [1.329, 5.377, 21.292], [6.822, 1.304, 18.73], [1.326, 3.937, 22.821], [8.739, 1.551, 14.8], [1.878, 0.645, 16.018], [5.209, 5.797, 14.616], [4.828, 3.932, 22.815], [3.085, 1.239, 18.749], [1.31, 5.628, 19.08], [10.086, 1.54, 20.811], [3.081, 8.036, 22.394], [3.774, 2.69, 17.451], [7.904, 10.2, 18.741], [3.082, 9.878, 17.926], [8.516, 5.476, 19.214], [8.328, 3.933, 22.817], [8.346, 2.524, 18.953], [10.082, 9.51, 21.008], [2.057, 8.457, 15.906], [10.128, 9.122, 15.645], [6.579, 4.257, 21.002], [2.878, 4.631, 18.229], [3.722, 6.128, 16.795], [4.831, 6.738, 22.761], [3.079, 6.787, 20.807], [10.091, 6.789, 20.808], [10.31, 8.56, 18.304], [8.329, 5.372, 21.29], [1.655, 2.916, 18.781], [3.077, 4.26, 21.006], [8.33, 0.122, 21.294], [4.832, 9.18, 22.819], [8.329, 9.182, 22.82], [1.332, 9.186, 22.824], [3.116, 9.806, 14.61], [6.268, 8.809, 13.802], [3.672, 3.774, 14.411], [4.898, 7.998, 18.584], [1.766, 4.267, 13.309], [4.805, 3.509, 10.01], [4.298, 0.937, 14.971], [6.306, 3.341, 14.529], [6.962, 4.696, 17.349], [6.492, 1.949, 16.93]]}, "notes_on_the_results": {"known_limit": "Where our DFT code holds a lanthanide's 4f shell in the core, it uses pslibrary's PAW files with an added f projector. That projector was set by agreement with VASP, so a repeat in VASP isn't wholly independent. "}, "run_times": ["melt and quench of 2 cells with the learned potential PET-MAD, 64 runs (153 atoms): 2,595 to 5,361 s each on 4 vCPUs (AMD EPYC, Intel Xeon).", "r²SCAN relaxation in our DFT code, 128 runs (153 atoms): 208 to 2,687 s each on 16 vCPUs (AMD EPYC, Intel Xeon).", "HSE06 single point in our DFT code, 4 runs (153 atoms): 413 to 945 s each on 16 vCPUs (AMD EPYC, Intel Xeon)."]}